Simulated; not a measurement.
{"formula": "SrAgSF", "space_group": "P4/nmm", "property": "point defect", "of": {"defect": "Sr on Ag's site"}, "method": {"name": "HSE06 supercell at one k-point, with the atoms held where r²SCAN left them after a search in PBEsol, and corrected for its size", "program": "VASP 6.6.1, with our DFT code for the band gap and the permittivities, and pydefect 0.10.1 for the correction", "known_error": "This sort of defect wasn't checked systematically, but donors' levels deeper than 0.1 eV were 0.3 eV from measured ones on average, and anion vacancies' 0.5 eV."}, "notes": ["Charges from +1 to −1 were calculated, in a supercell of 64 atoms whose images lie 11.5 Å apart. There, at one mean-value k-point, away from Γ, VASP relaxed ten defect structures with PBEsol, and then, with r²SCAN, the best at each charge that the defect held. A relaxation stops, often at its first step in the second functional, once it is predicted to gain under 4 meV more in the first or 8 meV in the second, and that gain is counted. One that runs out of steps may have up to 50 meV left. The size correction (after Kumagai and Oba) uses a static permittivity of 11 to 26 by axis.", "Only the nearest neighbours are listed, so longer bonds may be left out.", "The remaining notes are on the crystal's structure and ground state.", "r²SCAN puts Cu's and Ag's filled d levels too high, so such a compound's gap is typically 0.6 to 1.1 eV too narrow, and can close."], "caution": "Some of these results are doubtful; see the notes after them.", "values": {"host_band_gap_eV": 2.32, "stable_charges": [1, 0], "further_charges_may_be_stable": true, "transition_levels": [{"charges": "+1/0", "above_valence_band_eV": null, "below_conduction_band_eV": null}]}, "structure": {"origin_choice": 2, "cell": {"a": 4.066, "c": 9.117}, "sites": [["Ag", "2a", 0.75, 0.25, 0], ["Sr", "2c", 0.25, 0.25, 0.345], ["S", "2c", 0.25, 0.25, 0.8067], ["F", "2b", 0.75, 0.25, 0.5]], "relaxed_in": "r²SCAN", "starting_structure": "a calculated one from the Materials Project"}, "ground_state": {"method": "r²SCAN", "program": "our DFT code", "energy_above_hull_meV_per_atom": 0, "magnetic_order": "none"}, "notes_on_the_results": {"notes": ["The perfect crystal gains by a distortion that a defect or a carrier set off in another calculation, so it is probably unstable at 0 K, and these numbers are for the undistorted form.", "VASP then ran HSE06 on two of the defect's structures and on the perfect cell, with the atoms held. Those are the states that were stable in r²SCAN or might become so, and the hybrid hasn't tested any other charge. The valence-band top is the perfect cell's highest level, moved by r²SCAN's step from its k-point to the true top, and the gap of 2.3 eV is HSE06's by our DFT code.", "As the Fermi level rises through the gap, the defect's charge goes from +1 to 0. (+1/0) isn't settled: at a charge of 0, the search for a trapped electron found only one that has at most a quarter of its orbital on any one atom, and whose depth this method can't give. It isn't known whether the defect can turn negative.", "Counting from the valence-band top, the study from r²SCAN's energies, in the same gap, has (+1/0) not settled.", "At a charge of +1, it has 4 S at 2.77 Å and 4 Ag at 3.04 Å, where Ag had 4 S at 2.69 Å and 4 Ag at 2.88 Å.", "In HSE06 some of the charge is in a band at a charge of 0, so that state is left out.", "At a charge of −1 the extra electrons spread widely from each of the search's usual starting structures that settled in PBEsol, whose conduction band lies too low. So four distorted starting structures were relaxed again at a k-point where that band lies 0.44 eV higher. The lowest structure that kept those electrons localised gave no such state back at the usual k-point, with its atoms held. A DX centre isn't ruled out.", "These further numbers aren't settled. A state at a charge of 0 isn't counted, since some of the charge is in a band. If it is counted, then by HSE06's own states, at +1 and 0, (+1/0) lies 0.28 eV inside the conduction band. The energy of an electron in a wide orbital depends on the cell. At its one k-point, the perfect crystal's lowest empty level lies 0.53 eV above the conduction-band bottom, and the electron gains up to 0.11 eV by exchange with itself.", "Another form of this crystal is 3 meV per atom lower, so this one may be unstable to a distortion that this supercell can't hold."]}, "run_times": {"this_property": ["Our DFT code, r²SCAN single point (8 atoms, 64 k-points): 5 s on 4 vCPUs (AMD EPYC).", "Our DFT code, HSE06 single point (8 atoms, 64 k-points): 16 s on 16 vCPUs (AMD EPYC).", "Our DFT code, r²SCAN single point with band energies (8 atoms, 128 k-points, bands at 4 k-points): 7 s on 4 vCPUs (AMD EPYC).", "Our DFT code, r²SCAN DFPT Γ-point phonons, permittivity and Born charges with their ground state (8 atoms, 100 k-points, further k-points of its own for the field's response): 27 s on 16 vCPUs (AMD EPYC).", "Our DFT code, r²SCAN DFPT Γ-point phonons with their ground state (8 atoms, 384 k-points): 41 s on 16 vCPUs (AMD EPYC).", "pydefect, finite-size charge corrections, 14 runs: 2 to 3 s each on 4 vCPUs (AMD EPYC), summing to 36 s.", "Its runs, timed or not, include those on the perfect crystal, and the semilocal search for the defect's structures."]}}